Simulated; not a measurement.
{"formula": "PrAuPb", "space_group": "P6_3/mmc", "property": "optical response and colour of a metal", "method": {"name": "r²SCAN", "program": "our DFT code", "known_error": "In our tests on 21 metals, its reflectance near 633 nm missed the measured one by 4 percentage points in the median, but by 19 to 28 in copper, TiN and AuAl₂, and in an earlier test by 38 in VN."}, "notes": ["The spectrum is that of independent particles, without local fields or spin–orbit coupling. The free electrons' damping isn't calculated, but taken as 0.1 eV. The transitions between bands are smeared by 0.1 eV, and their lifetimes, which would smooth peaks and dips, are left out.", "A reflectance is a flat surface's at normal incidence, and the colour is that of its mirror reflection in daylight. They and ε are means over polarisations. The film is free-standing and has that mean ε, and the sunlight is AM1.5G. The sphere is far smaller than the wavelength, and a value for a range is a mean over photon energy.", "r²SCAN puts the filled d bands of Au too high, so any transitions from them begin too low, in a true metal by some tenths of an eV. The 4f electrons of Pr are held in the core, so every transition from or to them is missing.", "The lowest plasmon is taken as the first energy at which ε₁ rises through zero with an ε₂ under 2, or under 5 if that zero is sharp. The strongest peak of energy loss can lie far higher. Over 8 eV ε₁ often grazes zero, so the plasmon can be many eV wide, and another zero could have counted. Its energy hasn't been tested against measurement.", "The remaining notes are on the crystal's structure and ground state.", "A real form can lie above another if it is made at high pressure or temperature. DFT can also misrank two forms, as r²SCAN puts rutile above anatase, and hcp Co above bcc.", "Pr is calculated as trivalent, with its 4f electrons held in the core, so their moment and levels are left out. Its PAW file is pslibrary's, regenerated with an added f projector that was set by agreement with VASP.", "The ground state's values with spin–orbit coupling are our DFT code's without it, plus the changes that VASP finds in r²SCAN, since our DFT code can't add it with our PAW files that hold 4f electrons in the core."], "values": {"unscreened_plasma_energy_of_free_electrons_eV": 2.6, "least_unscreened_plasma_energy_over_polarisations_eV": 1.73, "polarisation_of_plasmon_and_onset": "across c", "lowest_plasmon_eV": 10.92, "interband_onset_eV": null, "reflectance_percent": {"450 nm": 46, "550 nm": 47, "633 nm": 53, "650 nm": 55}, "permittivity_at_633_nm": {"ε1": -3.0, "ε2": 17}, "interband_ε2": {"0.5 eV": 28, "0.75 eV": 63, "1 eV": 42, "1.25 eV": 33, "1.5 eV": 29, "2 eV": 16, "3 eV": 14, "5 eV": 8.6}, "plasmonic_quality_−ε1/ε2_at_633_nm": 0.17, "colour_CIELAB": {"L*": 75, "a*": 3, "b*": 2, "C*": 4}, "sunlight_absorbed_by_an_opaque_piece_percent": 44, "daylight_through_a_10_nm_film_percent": 30, "width_of_hyperbolic_range_eV": 0.0, "absorption_of_a_small_sphere_in_water_um2_per_um3": {"400 to 700 nm": 16, "700 to 1350 nm": 5.0}, "mean_interband_ε2_from_800_to_2500_nm": 41}, "structure": {"cell": {"a": 4.817, "c": 8.023}, "sites": [["Pr", "2a", 0, 0, 0], ["Au", "2c", "1/3", "2/3", 0.25], ["Pb", "2d", "1/3", "2/3", 0.75]], "relaxed_in": "r²SCAN", "starting_structure": "a calculated one from the Materials Project"}, "ground_state": {"method": "r²SCAN", "program": "our DFT code", "energy_above_hull_meV_per_atom": 133, "magnetic_order_without_4f_moments": "none"}, "notes_on_the_results": {"notes": ["The free electrons' plasma energy is 2.60 eV (2.9 across c and 1.7 along c). The plasmon is given for light polarised across c, where the crystal conducts best. That polarisation's ε₁ first rises through zero at 0.40 eV, but with an ε₂ of 34 that is too damped to count as a plasmon. The lowest zero that is sharp, or has little loss, is the plasmon at 10.92 eV.", "Up to 8 eV, the mean ε₂ of the transitions between bands has a local peak of 62 at 0.8 eV. For light polarised across c, the ε₂ of the transitions between bands is already over 1 at 0.3 eV, the lowest energy that is looked at, so no onset is given. A clear window, in which it stays under 1 just above the plasmon, is looked for only where the plasmon lies under 5 eV.", "At 633 nm, by axis, ε is −5.0 + 20i across c and 1.0 + 11i along c. Depending on the polarisation, it reflects 59% across c and 42% along c, a contrast of 17 points.", "The absorption of a small sphere of it in water has no strong, clear peak between 0.5 and 5 eV, but rises to 58 μm² per μm³ by 5 eV. The sphere's plasmon needs ε₁ near −3.5 and a small ε₂.", "From 0.80 eV to 1.58 eV, ε₁ is negative for one polarisation and positive for another, and that is the widest of several such stretches. But to count as hyperbolic it has to be larger in size than ε₂ in both, and no such range is 0.05 eV wide. Within that stretch it comes nearest at 0.92 eV, where ε is 19 + 43i across c and −29 + 63i along c.", "The remaining notes are on the crystal's structure and ground state.", "The crystal lies 133 meV per atom above another structure of this formula, one built by analogy with a form of GdAuPb, in space group F-43m."]}, "run_times": {"this_property": ["Our DFT code, r²SCAN single point with independent-particle optics (6 atoms, 486 k-points, 55 empty bands): 14 min on 4 vCPUs (AMD EPYC)."]}}